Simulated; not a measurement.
{"formula": "K2ZnSn2Se6", "space_group": "P4/ncc", "property": "the band gap in LAK, TASK, mTASK or HLE17, semilocal stand-ins for a hybrid", "method": {"name": "a meta-GGA made for gaps, starting from the crystal as relaxed in r²SCAN+rVV10", "program": "VASP 6.6.1", "settings": {"functional": "TASK"}, "run_in": "TASK", "in_general": "Each meta-GGA is self-consistent on the ground state's structure and magnetic order, without spin–orbit coupling. Against measured gaps, our mean signed errors for s–p semiconductors and for insulators over 4.5 eV were: TASK +0.1 and −0.5 eV, mTASK +0.4 and +0.5, LAK −0.2 and −2.4, HLE17 −0.3 and −1.7, and r²SCAN −0.6 and −2.5. All were low for oxides with empty d shells, and TASK averaged −0.7 in oxides and fluorides. VASP gives the levels, and our own scripts find the band edges. Any check in GPAW calls Libxc through a wrapper of our own for LAK and HLE17, and makes some of its PAW files afresh."}, "values": {"band_gap_in_TASK_in_eV": 2.31, "excess_of_the_least_direct_gap_over_the_band_gap_in_TASK_in_eV": 0.04}, "structure": {"origin_choice": 2, "cell": {"a": 8.144, "c": 19.582}, "sites": [["K", "4c", 0.25, 0.25, 0.0242], ["K", "4c", 0.25, 0.25, 0.324], ["Zn", "4b", 0.75, 0.25, 0], ["Sn", "8e", 0.75, 0.25, 0.1613], ["Se", "8f", 0.0838, 0.9162, 0.25], ["Se", "16g", 0.0701, 0.5924, 0.0806]], "relaxed_in": "r²SCAN+rVV10", "starting_structure": "a measured one from the Crystallography Open Database"}, "notes_on_the_results": {"notes": ["Band gap in TASK, by VASP, on the structure that r²SCAN+rVV10 gave: 2.31 eV, indirect, from a point near k = (0.22, 0.22, 0) to Γ. At their nearest, the two edges' k-points lie 0.24 Å⁻¹ apart. The least direct gap is 2.35 eV, at Γ. Here k is in the reciprocal axes of the conventional cell.", "Band gap in r²SCAN+rVV10 itself, by our DFT code in the ground state: 1.88 eV, indirect, from a point near k = (0.23, 0.23, 0) to Γ."]}, "run_times": {"this_calculation": ["VASP, TASK ground state and band-edge search (44 atoms, 8 k-points): 94 min on 16 vCPUs (AMD EPYC)."]}}